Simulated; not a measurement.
{"formula": "Hf3V8Mo", "space_group": "P3m1", "property": "electric field gradients and quadrupole couplings", "method": {"name": "r²SCAN", "program": "dft", "known_error": "In our tests on 74 crystals, 83 quadrupole couplings of various elements lay typically 10% from the measured ones, and within 25% four times in five, though small ones can be far off."}, "notes": ["The gradients are for atoms at rest. Vzz is the tensor's principal value of largest size. A coupling is the size of eQVzz/h, for the isotope's tabulated quadrupole moment Q (Stone, IAEA, INDC(NDS)-0833, 2021). A site's number counts its element's sites in the structure's order.", "Spin–orbit coupling is left out, which can move the gradients at and beside Hf. In our tests it moved some heavy elements' by next to nothing, and Bi's in Bi₂Se₃ by over half."], "caution": "Some of these results are doubtful; see the notes after them.", "values": {"sites": {"Hf1": {"Vzz_1e21_V_per_m2": 7.24, "asymmetry": 0.0, "isotope": "177Hf", "quadrupole_coupling_size_MHz": 590, "highest_NQR_line_MHz": 126}, "Hf2": {"Vzz_1e21_V_per_m2": 4.06, "asymmetry": 0.0, "isotope": "177Hf", "quadrupole_coupling_size_MHz": 331, "highest_NQR_line_MHz": 70.9}, "Hf3": {"Vzz_1e21_V_per_m2": -1.11, "asymmetry": 0.0, "isotope": "177Hf", "quadrupole_coupling_size_MHz": 90.8, "highest_NQR_line_MHz": 19.5}, "V1": {"Vzz_1e21_V_per_m2": 2.91, "asymmetry": 0.0, "Vzz_axis": "along c", "isotope": "51V", "quadrupole_coupling_size_MHz": 3.66, "highest_NQR_line_MHz": 0.785}, "V2": {"Vzz_1e21_V_per_m2": 5.47, "asymmetry": 0.0, "Vzz_axis": "along c", "isotope": "51V", "quadrupole_coupling_size_MHz": 6.88, "highest_NQR_line_MHz": 1.48}, "V3": {"Vzz_1e21_V_per_m2": 1.44, "asymmetry": 0.79, "Vzz_axis": "at 33° to its shortest bond (to V)", "isotope": "51V", "quadrupole_coupling_size_MHz": 1.81, "highest_NQR_line_MHz": 0.363}, "V4": {"Vzz_1e21_V_per_m2": -1.48, "asymmetry": 0.23, "Vzz_axis": "at right angles to c", "isotope": "51V", "quadrupole_coupling_size_MHz": 1.86, "highest_NQR_line_MHz": 0.397}, "Mo": {"Vzz_1e21_V_per_m2": -0.39, "asymmetry": 0.0, "isotope": "95Mo", "quadrupole_coupling_size_MHz": 0.205, "highest_NQR_line_MHz": 0.061}}}, "structure": {"cell": {"a": 5.132, "c": 8.187}, "sites": [["Hf", "1a", 0, 0, 0], ["Hf", "1a", 0, 0, 0.3783], ["Hf", "1b", "1/3", "2/3", 0.5099], ["V", "1c", "2/3", "1/3", 0.441], ["V", "1c", "2/3", "1/3", 0.9388], ["V", "3d", 0.4965, 0.5035, 0.1835], ["V", "3d", 0.8359, 0.1641, 0.6958], ["Mo", "1b", "1/3", "2/3", 0.8811]], "relaxed_in": "r²SCAN", "starting_structure": "a calculated one from the Alexandria database"}, "ground_state": {"method": "r²SCAN", "program": "dft", "energy_above_hull_meV_per_atom": 52, "magnetic_order": "none"}, "notes_on_the_results": {"notes": ["By Löwdin's projections, V1's d orbitals hold 4.02 electrons, and dxy + dx²−y² − (dxz + dyz)/2 − dz² is −0.15, with z along the axis of Vzz; V2's d orbitals hold 4.05 electrons, and dxy + dx²−y² − (dxz + dyz)/2 − dz² is −0.28, with z along the axis of Vzz; V4's d orbitals hold 4.01 electrons, and dxy + dx²−y² − (dxz + dyz)/2 − dz² is +0.10, with z along the axis of Vzz. These counts move charge from anions to cations, so they compare only between sites with like neighbours, and to about 0.03 electron. A positive imbalance makes Vzz more positive, but uneven p orbitals, which aren't counted, often outweigh it.", "At Hf1, Hf2, Hf3 and Mo, a coarser mesh of k-points may change the gradient by up to a quarter, or by 0.04 × 10²¹ V/m² where it is small."]}, "run_times": {"this_property": ["r²SCAN single point with electric field gradients (12 atoms, 1,176 k-points): 38 s on 16 vCPUs (AMD EPYC).", "r²SCAN single point with electric field gradients (12 atoms, 576 k-points): 55 s on 4 vCPUs (AMD EPYC).", "r²SCAN single point (12 atoms, 576 k-points): 76 s on 4 vCPUs (AMD EPYC).", "Together these used 19 vCPU-minutes."]}}